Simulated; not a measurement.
{"step": "Si2H6* → 2 SiH3*", "covered_by": "Si*, 18 in the cell, or 16.1 a nm²", "face": "CoSi₂(111)", "about": "Part of a network of reactions for the thermal atomic layer deposition of CoSi2 on itself. The slab was cut from the crystal at rev-vdW-DF2's lattice (a = 5.349 Å), and is 10.7 Å thick, with its lowest 50% of atoms held and Si outermost. In rev-vdW-DF2 it had the lowest surface energy of 18 endings of 9 low-index faces that aren't polar, each in its smallest cell, at chemical potentials midway between those of the film's equilibria with its two neighbouring solids. In rev-vdW-DF2's tests of this slab with Cl, CO and an adatom, a finer k-mesh than the energies' moved an energy of adsorption by up to 0.02 eV (1.6%), a wider cell (where the site was the same) by 0.01 eV (1.2%), and more held layers by 0.09 eV (7.5%), where the percentages are of those energies' mean size.", "method": "Plane-wave PAW DFT in our DFT code. rev-vdW-DF2 made the structures and vibrations, from starts that learned potentials proposed, and r²SCAN+rVV10, optB88-vdW and RPBE are single points on those structures. optB88-vdW is close kin to rev-vdW-DF2, so their agreement shows little. RPBE has no dispersion, so it binds large fragments too weakly, to the slab and to each other. A star marks what is adsorbed. Energies are electronic, with no zero-point energy unless they say so. PET-MAD ran with D3 dispersion. The slab is Co36Si72, with its lowest 54 atoms held, in a cell of 1.12 nm² by 32.5 Å, with a dipole correction. Its k-mesh is 2×2 shifted for structures and 3×3 shifted for energies, which are extrapolated from a Gaussian smearing of 0.2 eV. Each energy had a search for lower electronic states. rev-vdW-DF2's also tested for a magnet, and the other methods have spin only where it found one. In a bond or a structure the slab's atoms are marked (s) and the layer's (l), and z is from the slab's highest atom under the layer alone. Atoms count as bonded within 1.22 times the sum of their covalent radii plus 0.1 Å, and hollows of different stacking aren't told apart. Wavenumbers are with the slab held still, so by the reduced mass the stretch of a bond to one of its atoms is too low, by up to about half where that atom is much the lighter. The layer is held still too, so the stretch of a heavy atom's bond to one of its light atoms can be several times too low. The layer serves as the surface. Its atoms stay near their places in the lowest arrangement found in which all touch the slab, and none of the slab's moves by over about 1.8 Å. Each energy is taken against that layer alone. Whatever the equation names is added to the whole layer. Whether such a layer would form, or last at a process's temperature, isn't tested here. Each reactant and product is at its lowest found, in a cell of its own with the whole layer. But Si2H6* was sought by landing the free molecule, so a lower form may lie behind a barrier. A path may pass through such a form, and the values still count from the given one.", "the_layer_alone_in_rev-vdW-DF2": {"copies_by_their_bonds": {"Si to 1 Si": 9, "Si to 1 Co and 3 Si": 9}, "contacts_of_bonding_length_between_copies": {"Si–Si": 27}}, "search": "The learned potential PET-MAD began 18 scans and 40 guesses with the bonds half made, and refined the lowest. DFT tried 2 of its lowest paths, and a lower one may exist. Moves between sites are taken to be faster than the step.", "known_errors": ["Against 15 barriers of small molecules on Ru, Rh, Ir and NiAl, derived from measurements (three are those of functionals that match molecular beams, one of them RPBE), the mean absolute error was 0.41 eV (46% of the mean size) in rev-vdW-DF2, 0.50 (55%) in r²SCAN+rVV10, 0.35 (39%) in optB88-vdW and 0.16 (18%) in RPBE. On average rev-vdW-DF2 put the 7 from the gas 0.56 eV (77%) too low, the 5 splittings on the surface 0.29 eV (31%) too low and the 3 recombinations 0.28 eV (22%) too high. In rev-vdW-DF2, 29 differences between them of over 0.2 eV (0.87 on average) were 58% off, and 86% had the right sign. So rev-vdW-DF2 missed our pass mark (0.2 eV and 25%, with differences under 50% off and 85% right in sign). RPBE met it. Trends between faces are barely tested. No measured case had a halogen, a precursor or a large ligand, or was on Mo or a silicide.", "That check is of clean faces. Among spectators only two values were checked, water's binding among O on Ru and CO's barrier to burning among O on Rh (with 0.44 of a layer, against the measured 0.5), and the mean absolute error was 0.18 eV (20% of the mean size) in rev-vdW-DF2, 0.33 (37%) in r²SCAN+rVV10, 0.18 (21%) in optB88-vdW and 0.27 (30%) in RPBE. These are too few for a pass.", "A lower arrangement may exist. A fragment that is no step's reactant has seldom had such a start.", "Of 161 random states and tops on covered faces, a search twice as long from another seed found one lower by over 0.1 eV for 29 (18%), by 1.12 eV at most, and only a higher one for 25. It found one for 1 of the 2 that had none.", "In 14 random cases with no spin in the narrower cells, VASP's r²SCAN+rVV10 gave the saddles' heights over their two ends within 0.008 eV of this program's on average (1.0% of their mean size), and 0.04 eV at worst."], "outcome": "The top is a saddle that was converged on DFT's forces, with a negative curvature along its mode. DFT relaxations from its two sides gave the structures before and after it. Those could stop at 0.05 eV/Å, so either may be a shelf and no true minimum.", "top_above_the_reactants_eV": {"covered": {"rev-vdW-DF2": 1.03, "r²SCAN+rVV10": 1.0, "optB88-vdW": 1.14, "RPBE": 1.28, "range": "0.28 eV, 25% of their mean size (0.14 eV without RPBE)"}, "clean": {"rev-vdW-DF2": 0.75, "r²SCAN+rVV10": 0.72, "optB88-vdW": 0.87, "RPBE": 0.98}}, "top_above_the_free_molecule_eV": {"covered": {"rev-vdW-DF2": 0.68, "r²SCAN+rVV10": 0.66, "optB88-vdW": 0.72, "RPBE": 1.52, "range": "0.86 eV, 96% of their mean size (0.06 eV without RPBE)", "signs": "agree"}, "clean": {"rev-vdW-DF2": 0.4, "r²SCAN+rVV10": 0.39, "optB88-vdW": 0.44, "RPBE": 1.17}}, "top_above_the_products_eV": {"covered": {"rev-vdW-DF2": 2.21, "r²SCAN+rVV10": 2.41, "optB88-vdW": 2.31, "RPBE": 2.35, "range": "0.20 eV, 9% of their mean size (0.20 eV without RPBE)"}, "clean": {"rev-vdW-DF2": 2.27, "r²SCAN+rVV10": 2.54, "optB88-vdW": 2.19, "RPBE": 2.21}}, "reaction_energy_eV": {"covered": {"rev-vdW-DF2": -1.18, "r²SCAN+rVV10": -1.41, "optB88-vdW": -1.17, "RPBE": -1.07, "range": "0.34 eV, 28% of their mean size (0.24 eV without RPBE)", "signs": "agree"}, "clean": {"rev-vdW-DF2": -1.53, "r²SCAN+rVV10": -1.82, "optB88-vdW": -1.32, "RPBE": -1.23}}, "rise_of_the_top_from_the_clean_face_eV": {"rev-vdW-DF2": 0.28, "r²SCAN+rVV10": 0.27, "optB88-vdW": 0.28, "RPBE": 0.34, "range": "0.07 eV, 24% of their mean size (0.01 eV without RPBE)", "signs": "agree"}, "rates": {"about": "By transition-state theory, at kT/h over the highest in free energy of the top and the two sides, with no tunnelling, diffusion or count of equivalent paths. Where two fragments meet, a constant is per site, and is to be multiplied by both coverages. The adsorbate's atoms vibrate harmonically on a rigid slab, with imaginary modes and those under 50 cm⁻¹ raised to that, which understates the entropy of what is loosely bound. They leave out the layer's own vibrations and the entropy of its arrangements.", "°C": [200, 300, 400], "forward": {"rev-vdW-DF2_zero_point_change_to_the_top_eV": -0.09, "rev-vdW-DF2_prefactor_over_the_top_at_300_°C_per_s": "4.5e+11", "log10_rate_constant_per_s": {"rev-vdW-DF2": [1.6, 3.4, 4.6], "r²SCAN+rVV10": [1.9, 3.6, 4.9], "optB88-vdW": [0.4, 2.4, 3.8], "RPBE": [-1.1, 1.2, 2.8], "range": [3.0, 2.4, 2.1], "range_without_RPBE": [1.5, 1.2, 1.1]}}, "backward": {"rev-vdW-DF2_zero_point_change_to_the_top_eV": -0.08, "rev-vdW-DF2_prefactor_over_the_top_at_300_°C_per_s": "4.2e+11", "log10_rate_constant_per_s": {"rev-vdW-DF2": [-11.1, -7.1, -4.3], "r²SCAN+rVV10": [-13.2, -8.8, -5.8], "optB88-vdW": [-12.2, -8.0, -5.0], "RPBE": [-12.5, -8.3, -5.3], "range": [2.1, 1.7, 1.5], "range_without_RPBE": [2.1, 1.7, 1.5]}}, "from_the_gas": {"about": "Of an ideal gas that is trapped at every collision, and then either leaves or takes this step, on 15 sites a nm².", "collisions_per_site_and_s_at_10_Pa": [10000.0, 9300.0, 8600.0], "log10_chance_per_collision": {"rev-vdW-DF2": [-10.3, -8.9, -7.9], "r²SCAN+rVV10": [-10.0, -8.7, -7.7], "optB88-vdW": [-10.7, -9.3, -8.2], "RPBE": [-19.1, -16.2, -14.2], "range": [9.1, 7.5, 6.5], "range_without_RPBE": [0.7, 0.6, 0.5]}}}, "in_rev-vdW-DF2": {"apart": {"Si2H6*": "no bond to the slab", "SiH3*": "Si to 1 Si"}, "along_the_path": {"before": {"eV_against_the_top_on_the_structures_mesh": -0.98, "parting_Si1–Si5_Å": 2.35, "bonded": "no bond to the slab"}, "top": {"eV_against_the_top_on_the_structures_mesh": 0.0, "parting_Si1–Si5_Å": 2.67, "bonded": "Si to 1 Si"}, "after": {"eV_against_the_top_on_the_structures_mesh": -2.13, "parting_Si1–Si5_Å": 4.22, "bonded": "Si to 1 Si (×2)"}}, "at_the_top": {"bonds_to_the_slab_Å": {"Si5–Si(l)": [2.45]}, "own_bonds_Å": {"Si1–H2": 1.5, "Si1–H3": 1.49, "Si1–H4": 1.5, "Si1–Si5": 2.67, "Si5–H6": 1.5, "Si5–H7": 1.5, "Si5–H8": 1.55}, "bader_charge_e": 0.06, "bader_charges_e": {"Si1": 1.96, "H2": -0.63, "H3": -0.63, "H4": -0.63, "Si5": 1.8, "H6": -0.62, "H7": -0.62, "H8": -0.57}, "work_function_eV": {"the_layer_alone": 5.13, "with_it": 4.71}, "wavenumbers_cm-1": "275i 60 83 96 117 199 217 294 340 385 419 443 561 792 813 823 898 928 1680 2008 2094 2098 2123 2135", "structure_Å": "Si1 0.00 0.00 5.00; H2 -0.17 -1.27 4.22; H3 -0.22 1.38 4.46; H4 -0.58 -0.14 6.37; Si5 2.67 -0.01 4.92; H6 2.57 -1.28 5.71; H7 2.61 1.21 5.79; H8 4.15 -0.03 4.46; Si(l) 2.01 0.08 2.57"}}, "notes": ["Si2H6* is taken as it lands from the gas, with no full bond from its Si to the slab. A form with one may be much lower, and may be the one in which it lands on another face.", "In RPBE the reactant lies above the free molecule at this structure, so barriers and rates from that state mean little there."], "run_times": ["a search for a fragment's layers with the learned potential PET-MAD (134 atoms): 4,875 s on 16 vCPUs (AMD EPYC).", "anneals by molecular dynamics, and relaxations with a learned potential, and not DFT (126 atoms): 145 s on one shared H100.", "relaxations with a learned potential, and not DFT (126 atoms): 2 s on one shared H100.", "rev-vdW-DF2 relaxation of a slab in our DFT code, 2 runs (126 atoms): 55 to 87 s each on 16 vCPUs (AMD EPYC).", "rev-vdW-DF2 single point on a slab in our DFT code, with a search for lower electronic states, 4 runs (126 to 134 atoms): 41 to 1,152 s each on 16 vCPUs (AMD EPYC, Intel Xeon).", "a search for a fragment's poses with the learned potential PET-MAD (134 atoms): 484 s on 16 vCPUs (Intel Xeon).", "a search for a step's saddles with the learned potential PET-MAD (134 atoms): 4,969 s on 16 vCPUs (Intel Xeon).", "rev-vdW-DF2 search for a saddle and its ends in our DFT code, with the learned potential PET-MAD choosing the steps (134 atoms): 1,390 s on 16 vCPUs (Intel Xeon).", "r²SCAN+rVV10 single point on a slab in our DFT code, with a search for lower electronic states, 2 runs (126 to 134 atoms): 258 to 419 s each on 16 vCPUs (AMD EPYC, Intel Xeon).", "optB88-vdW single point on a slab in our DFT code, with a search for lower electronic states, 2 runs (126 to 134 atoms): 83 to 174 s each on 16 vCPUs (AMD EPYC, Intel Xeon).", "RPBE single point on a slab in our DFT code, with a search for lower electronic states, 2 runs (126 to 134 atoms): 68 to 144 s each on 16 vCPUs (AMD EPYC, Intel Xeon).", "rev-vdW-DF2 force constants of an adsorbate by finite differences in our DFT code, 2 runs (134 atoms): 431 to 868 s each on 16 vCPUs (AMD EPYC, Intel Xeon)."]}